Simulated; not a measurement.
{"series": "Ions by the loss of OMe from Si(OMe)2X, in the gas", "what_changes": "the ligand X", "about": "These values are gathered from the members' own records, and the series may have further members that aren't given here. A pair of members is compared in the methods that have both. The methods disagree on it if two put it in opposite orders, each by more than any stated margin, and it's otherwise too close to tell if one is within that margin. Signs are counted likewise. A percentage is null where the mean size is within the margin. Agreement between methods doesn't show that they're right.", "quantities": [{"quantity": "the threshold at 0 K of dissociative attachment, with the electron on what is lost, in eV", "methods_and_checks": ["A threshold is the least energy that an electron has to bring for the parts at rest, with no barrier or resonance calculated, and a negative one means that the step gives out energy. Single points in PySCF, in a triple-zeta basis with diffuse functions (quadruple zeta for CCSD(T)), on ωB97X-D3(BJ) structures, with a shared spin–orbit shift and, unless the value is vertical, zero-point energy. A member may never have been made. Each ion has the lowest form that any start reached. Other isomers weren't searched for, and may lie lower. Thresholds of attachment aren't checked against measurements."], "members": [{"member": "e⁻ + SiH(OMe)2 → SiH(OMe) + OCH3⁻ (X = H)", "ωB97M-V": 1.68, "PBE0-D3(BJ)": 1.92, "r²SCAN-D4": 2.02, "B2GP-PLYP-D3(BJ)": 1.89, "CCSD(T)": 1.79}, {"member": "e⁻ + SiMe(OMe)2 → SiMe(OMe) + OCH3⁻ (X = Me)", "ωB97M-V": 1.67, "PBE0-D3(BJ)": 1.92, "r²SCAN-D4": 2.0, "B2GP-PLYP-D3(BJ)": 1.87, "CCSD(T)": 1.8}, {"member": "e⁻ + SiEt(OMe)2 → SiEt(OMe) + OCH3⁻ (X = Et)", "ωB97M-V": 1.71, "PBE0-D3(BJ)": 1.94, "r²SCAN-D4": 2.03, "B2GP-PLYP-D3(BJ)": 1.9, "CCSD(T)": 1.83}, {"member": "e⁻ + Si(nPr)(OMe)2 → Si(nPr)(OMe) + OCH3⁻ (X = nPr, propyl)", "ωB97M-V": 1.72, "PBE0-D3(BJ)": 1.95, "r²SCAN-D4": 2.05, "B2GP-PLYP-D3(BJ)": 1.91, "CCSD(T)": 1.84}, {"member": "e⁻ + SiPh(OMe)2 → SiPh(OMe) + OCH3⁻ (X = Ph)", "ωB97M-V": 1.58, "PBE0-D3(BJ)": 1.82, "r²SCAN-D4": 1.91, "B2GP-PLYP-D3(BJ)": 1.76}, {"member": "e⁻ + SiF(OMe)2 → SiF(OMe) + OCH3⁻ (X = F)", "ωB97M-V": 1.11, "PBE0-D3(BJ)": 1.39, "r²SCAN-D4": 1.5, "B2GP-PLYP-D3(BJ)": 1.35, "CCSD(T)": 1.28}, {"member": "e⁻ + SiCl(OMe)2 → SiCl(OMe) + OCH3⁻ (X = Cl)", "ωB97M-V": 1.19, "PBE0-D3(BJ)": 1.44, "r²SCAN-D4": 1.55, "B2GP-PLYP-D3(BJ)": 1.41, "CCSD(T)": 1.34}, {"member": "e⁻ + SiBr(OMe)2 → SiBr(OMe) + OCH3⁻ (X = Br)", "ωB97M-V": 1.22, "PBE0-D3(BJ)": 1.45, "r²SCAN-D4": 1.55, "B2GP-PLYP-D3(BJ)": 1.42, "CCSD(T)": 1.36}, {"member": "e⁻ + SiI(OMe)2 → SiI(OMe) + OCH3⁻ (X = I)", "ωB97M-V": 1.29, "PBE0-D3(BJ)": 1.51, "r²SCAN-D4": 1.6, "B2GP-PLYP-D3(BJ)": 1.48, "CCSD(T)": 1.42}, {"member": "e⁻ + Si(NH2)(OMe)2 → Si(NH2)(OMe) + OCH3⁻ (X = NH2, amido)", "ωB97M-V": 1.12, "PBE0-D3(BJ)": 1.37, "r²SCAN-D4": 1.45, "B2GP-PLYP-D3(BJ)": 1.32, "CCSD(T)": 1.27}, {"member": "e⁻ + Si(NMe2)(OMe)2 → Si(NMe2)(OMe) + OCH3⁻ (X = NMe2, dimethylamido)", "ωB97M-V": 1.11, "PBE0-D3(BJ)": 1.32, "r²SCAN-D4": 1.41, "B2GP-PLYP-D3(BJ)": 1.28, "CCSD(T)": 1.24}, {"member": "e⁻ + Si(NEtMe)(OMe)2 → Si(NEtMe)(OMe) + OCH3⁻ (X = NEtMe, ethylmethylamido)", "ωB97M-V": 1.12, "PBE0-D3(BJ)": 1.33, "r²SCAN-D4": 1.42, "B2GP-PLYP-D3(BJ)": 1.29, "CCSD(T)": 1.24}, {"member": "e⁻ + Si(NEt2)(OMe)2 → Si(NEt2)(OMe) + OCH3⁻ (X = NEt2, diethylamido)", "ωB97M-V": 1.12, "PBE0-D3(BJ)": 1.33, "r²SCAN-D4": 1.42, "B2GP-PLYP-D3(BJ)": 1.28}, {"member": "e⁻ + Si(OH)(OMe)2 → Si(OH)(OMe) + OCH3⁻ (X = OH, hydroxo)", "ωB97M-V": 1.15, "PBE0-D3(BJ)": 1.41, "r²SCAN-D4": 1.52, "B2GP-PLYP-D3(BJ)": 1.36, "CCSD(T)": 1.31}, {"member": "e⁻ + Si(OMe)3 → Si(OMe)2 + OCH3⁻ (X = OMe, methoxo)", "ωB97M-V": 1.14, "PBE0-D3(BJ)": 1.39, "r²SCAN-D4": 1.5, "B2GP-PLYP-D3(BJ)": 1.34, "CCSD(T)": 1.29}, {"member": "e⁻ + Si(OMe)2(OEt) → Si(OMe)(OEt) + OCH3⁻ (X = OEt, ethoxo)", "ωB97M-V": 1.15, "PBE0-D3(BJ)": 1.4, "r²SCAN-D4": 1.51, "B2GP-PLYP-D3(BJ)": 1.36, "CCSD(T)": 1.31}, {"member": "e⁻ + Si(OMe)2(OiPr) → Si(OMe)(OiPr) + OCH3⁻ (X = OiPr, isopropoxo)", "ωB97M-V": 1.15, "PBE0-D3(BJ)": 1.39, "r²SCAN-D4": 1.5, "B2GP-PLYP-D3(BJ)": 1.36, "CCSD(T)": 1.3}, {"member": "e⁻ + Si(OMe)2(OtBu) → Si(OMe)(OtBu) + OCH3⁻ (X = OtBu, tert-butoxo)", "ωB97M-V": 1.18, "PBE0-D3(BJ)": 1.43, "r²SCAN-D4": 1.54, "B2GP-PLYP-D3(BJ)": 1.38}], "agreement": {"margin": 0.05, "all methods": {"on_each_member's_sign": {"agree": 18, "disagree": 0}, "on_each_pair's_order": {"agree": 91, "disagree": 0, "too_close_to_tell": 62}}, "PBE0-D3(BJ) against ωB97M-V": {"on_each_member's_sign": {"agree": 18, "disagree": 0}, "on_each_pair's_order": {"agree": 96, "disagree": 0, "too_close_to_tell": 57}, "mean_difference": 0.239, "mean_absolute_difference_as_percent_of_the_mean_size": 18.4, "mean_absolute_difference_in_changes_between_members_as_percent_of_their_mean_size": 8.4}, "r²SCAN-D4 against ωB97M-V": {"on_each_member's_sign": {"agree": 18, "disagree": 0}, "on_each_pair's_order": {"agree": 91, "disagree": 0, "too_close_to_tell": 62}, "mean_difference": 0.337, "mean_absolute_difference_as_percent_of_the_mean_size": 25.9, "mean_absolute_difference_in_changes_between_members_as_percent_of_their_mean_size": 12.0}, "B2GP-PLYP-D3(BJ) against ωB97M-V": {"on_each_member's_sign": {"agree": 18, "disagree": 0}, "on_each_pair's_order": {"agree": 99, "disagree": 0, "too_close_to_tell": 54}, "mean_difference": 0.197, "mean_absolute_difference_as_percent_of_the_mean_size": 15.2, "mean_absolute_difference_in_changes_between_members_as_percent_of_their_mean_size": 8.7}, "CCSD(T) against ωB97M-V": {"on_each_member's_sign": {"agree": 15, "disagree": 0}, "on_each_pair's_order": {"agree": 64, "disagree": 0, "too_close_to_tell": 41}, "mean_difference": 0.139, "mean_absolute_difference_as_percent_of_the_mean_size": 10.7, "mean_absolute_difference_in_changes_between_members_as_percent_of_their_mean_size": 8.1}}}, {"quantity": "the threshold at 0 K of dissociative ionisation, in eV", "methods_and_checks": ["A threshold is the least energy that an electron has to bring for the parts at rest, with no barrier or resonance calculated, and a negative one means that the step gives out energy. Single points in PySCF, in a triple-zeta basis with diffuse functions (quadruple zeta for CCSD(T)), on ωB97X-D3(BJ) structures, with a shared spin–orbit shift and, unless the value is vertical, zero-point energy. A member may never have been made. Each ion has the lowest form that any start reached. Other isomers weren't searched for, and may lie lower. The check that follows covers only the members that are marked as within it. On 16 measured thresholds of dissociative ionisation (of halomethanes, three hydrides and three carbonyls), ωB97M-V is off by a mean of 0.25 eV (2.1%), which passes the limit of 3% that was set beforehand, as do its trends."], "members": [{"member": "e⁻ + SiH(OMe)2 → SiH(OMe)⁺ + OCH3 + 2 e⁻ (X = H)", "ωB97M-V": 11.57, "PBE0-D3(BJ)": 11.59, "r²SCAN-D4": 11.59, "B2GP-PLYP-D3(BJ)": 11.67, "CCSD(T)": 11.8}, {"member": "e⁻ + SiMe(OMe)2 → SiMe(OMe)⁺ + OCH3 + 2 e⁻ (X = Me)", "ωB97M-V": 11.06, "PBE0-D3(BJ)": 11.06, "r²SCAN-D4": 11.05, "B2GP-PLYP-D3(BJ)": 11.17, "CCSD(T)": 11.32}, {"member": "e⁻ + SiEt(OMe)2 → SiEt(OMe)⁺ + OCH3 + 2 e⁻ (X = Et)", "ωB97M-V": 10.93, "PBE0-D3(BJ)": 10.89, "r²SCAN-D4": 10.9, "B2GP-PLYP-D3(BJ)": 11.03, "CCSD(T)": 11.19}, {"member": "e⁻ + Si(nPr)(OMe)2 → Si(nPr)(OMe)⁺ + OCH3 + 2 e⁻ (X = nPr, propyl)", "ωB97M-V": 10.83, "PBE0-D3(BJ)": 10.77, "r²SCAN-D4": 10.79, "B2GP-PLYP-D3(BJ)": 10.95, "CCSD(T)": 11.11}, {"member": "e⁻ + SiPh(OMe)2 → SiPh(OMe)⁺ + OCH3 + 2 e⁻ (X = Ph)", "ωB97M-V": 10.78, "PBE0-D3(BJ)": 10.71, "r²SCAN-D4": 10.7, "B2GP-PLYP-D3(BJ)": 10.84}, {"member": "e⁻ + SiF(OMe)2 → SiF(OMe)⁺ + OCH3 + 2 e⁻ (X = F)", "ωB97M-V": 12.13, "PBE0-D3(BJ)": 12.14, "r²SCAN-D4": 12.11, "B2GP-PLYP-D3(BJ)": 12.24, "CCSD(T)": 12.37}, {"member": "e⁻ + SiCl(OMe)2 → SiCl(OMe)⁺ + OCH3 + 2 e⁻ (X = Cl)", "ωB97M-V": 11.81, "PBE0-D3(BJ)": 11.8, "r²SCAN-D4": 11.78, "B2GP-PLYP-D3(BJ)": 11.92, "CCSD(T)": 12.04}, {"member": "e⁻ + SiBr(OMe)2 → SiBr(OMe)⁺ + OCH3 + 2 e⁻ (X = Br)", "ωB97M-V": 11.69, "PBE0-D3(BJ)": 11.67, "r²SCAN-D4": 11.65, "B2GP-PLYP-D3(BJ)": 11.78, "CCSD(T)": 11.9}, {"member": "e⁻ + SiI(OMe)2 → SiI(OMe)⁺ + OCH3 + 2 e⁻ (X = I)", "ωB97M-V": 11.49, "PBE0-D3(BJ)": 11.45, "r²SCAN-D4": 11.43, "B2GP-PLYP-D3(BJ)": 11.55, "CCSD(T)": 11.65}, {"member": "e⁻ + Si(NH2)(OMe)2 → Si(NH2)(OMe)⁺ + OCH3 + 2 e⁻ (X = NH2, amido)", "ωB97M-V": 10.97, "PBE0-D3(BJ)": 10.94, "r²SCAN-D4": 10.92, "B2GP-PLYP-D3(BJ)": 11.05, "CCSD(T)": 11.2}, {"member": "e⁻ + Si(NMe2)(OMe)2 → Si(NMe2)(OMe)⁺ + OCH3 + 2 e⁻ (X = NMe2, dimethylamido)", "ωB97M-V": 10.69, "PBE0-D3(BJ)": 10.61, "r²SCAN-D4": 10.59, "B2GP-PLYP-D3(BJ)": 10.71, "CCSD(T)": 10.86}, {"member": "e⁻ + Si(NEtMe)(OMe)2 → Si(NEtMe)(OMe)⁺ + OCH3 + 2 e⁻ (X = NEtMe, ethylmethylamido)", "ωB97M-V": 10.55, "PBE0-D3(BJ)": 10.45, "r²SCAN-D4": 10.43, "B2GP-PLYP-D3(BJ)": 10.59, "CCSD(T)": 10.75}, {"member": "e⁻ + Si(NEt2)(OMe)2 → Si(NEt2)(OMe)⁺ + OCH3 + 2 e⁻ (X = NEt2, diethylamido)", "ωB97M-V": 10.49, "PBE0-D3(BJ)": 10.37, "r²SCAN-D4": 10.36, "B2GP-PLYP-D3(BJ)": 10.52}, {"member": "e⁻ + Si(OMe)3 → Si(OMe)2⁺ + OCH3 + 2 e⁻ (X = OMe, methoxo)", "ωB97M-V": 11.2, "PBE0-D3(BJ)": 11.18, "r²SCAN-D4": 11.16, "B2GP-PLYP-D3(BJ)": 11.27, "CCSD(T)": 11.43}, {"member": "e⁻ + Si(OMe)2(OEt) → Si(OMe)(OEt)⁺ + OCH3 + 2 e⁻ (X = OEt, ethoxo)", "ωB97M-V": 11.09, "PBE0-D3(BJ)": 11.05, "r²SCAN-D4": 11.02, "B2GP-PLYP-D3(BJ)": 11.17, "CCSD(T)": 11.33}, {"member": "e⁻ + Si(OMe)2(OiPr) → Si(OMe)(OiPr)⁺ + OCH3 + 2 e⁻ (X = OiPr, isopropoxo)", "ωB97M-V": 11.01, "PBE0-D3(BJ)": 10.96, "r²SCAN-D4": 10.93, "B2GP-PLYP-D3(BJ)": 11.08, "CCSD(T)": 11.25}, {"member": "e⁻ + Si(OMe)2(OtBu) → Si(OMe)(OtBu)⁺ + OCH3 + 2 e⁻ (X = OtBu, tert-butoxo)", "ωB97M-V": 10.91, "PBE0-D3(BJ)": 10.85, "r²SCAN-D4": 10.82, "B2GP-PLYP-D3(BJ)": 10.97}], "agreement": {"margin": 0.05, "all methods": {"on_each_member's_sign": {"agree": 17, "disagree": 0}, "on_each_pair's_order": {"agree": 128, "disagree": 0, "too_close_to_tell": 8}}, "PBE0-D3(BJ) against ωB97M-V": {"on_each_member's_sign": {"agree": 17, "disagree": 0}, "on_each_pair's_order": {"agree": 130, "disagree": 0, "too_close_to_tell": 6}, "mean_difference": -0.0418, "mean_absolute_difference_as_percent_of_the_mean_size": 0.4, "mean_absolute_difference_in_changes_between_members_as_percent_of_their_mean_size": 8.3}, "r²SCAN-D4 against ωB97M-V": {"on_each_member's_sign": {"agree": 17, "disagree": 0}, "on_each_pair's_order": {"agree": 128, "disagree": 0, "too_close_to_tell": 8}, "mean_difference": -0.0571, "mean_absolute_difference_as_percent_of_the_mean_size": 0.5, "mean_absolute_difference_in_changes_between_members_as_percent_of_their_mean_size": 8.8}, "B2GP-PLYP-D3(BJ) against ωB97M-V": {"on_each_member's_sign": {"agree": 17, "disagree": 0}, "on_each_pair's_order": {"agree": 128, "disagree": 0, "too_close_to_tell": 8}, "mean_difference": 0.0771, "mean_absolute_difference_as_percent_of_the_mean_size": 0.7, "mean_absolute_difference_in_changes_between_members_as_percent_of_their_mean_size": 6.6}, "CCSD(T) against ωB97M-V": {"on_each_member's_sign": {"agree": 14, "disagree": 0}, "on_each_pair's_order": {"agree": 87, "disagree": 0, "too_close_to_tell": 4}, "mean_difference": 0.227, "mean_absolute_difference_as_percent_of_the_mean_size": 2.0, "mean_absolute_difference_in_changes_between_members_as_percent_of_their_mean_size": 7.0}}}, {"quantity": "the threshold at 0 K of dissociative attachment, with the electron on what remains, in eV", "methods_and_checks": ["A threshold is the least energy that an electron has to bring for the parts at rest, with no barrier or resonance calculated, and a negative one means that the step gives out energy. Single points in PySCF, in a triple-zeta basis with diffuse functions (quadruple zeta for CCSD(T)), on ωB97X-D3(BJ) structures, with a shared spin–orbit shift and, unless the value is vertical, zero-point energy. A member may never have been made. Each ion has the lowest form that any start reached. Other isomers weren't searched for, and may lie lower. Thresholds of attachment aren't checked against measurements."], "members": [{"member": "e⁻ + SiH(OMe)2 → SiH(OMe)⁻ + OCH3 (X = H)", "ωB97M-V": 2.87, "PBE0-D3(BJ)": 2.78, "r²SCAN-D4": 2.81, "B2GP-PLYP-D3(BJ)": 3.08, "CCSD(T)": 2.98}, {"member": "e⁻ + SiMe(OMe)2 → SiMe(OMe)⁻ + OCH3 (X = Me)", "ωB97M-V": 3.13, "PBE0-D3(BJ)": 3.07, "r²SCAN-D4": 3.09, "B2GP-PLYP-D3(BJ)": 3.31, "CCSD(T)": 3.24}, {"member": "e⁻ + SiEt(OMe)2 → SiEt(OMe)⁻ + OCH3 (X = Et)", "ωB97M-V": 3.09, "PBE0-D3(BJ)": 3.01, "r²SCAN-D4": 3.03, "B2GP-PLYP-D3(BJ)": 3.26, "CCSD(T)": 3.18}, {"member": "e⁻ + Si(nPr)(OMe)2 → Si(nPr)(OMe)⁻ + OCH3 (X = nPr, propyl)", "ωB97M-V": 3.12, "PBE0-D3(BJ)": 3.03, "r²SCAN-D4": 3.05, "B2GP-PLYP-D3(BJ)": 3.29, "CCSD(T)": 3.21}, {"member": "e⁻ + SiPh(OMe)2 → SiPh(OMe)⁻ + OCH3 (X = Ph)", "ωB97M-V": 2.6, "PBE0-D3(BJ)": 2.5, "r²SCAN-D4": 2.49, "B2GP-PLYP-D3(BJ)": 2.81}, {"member": "e⁻ + SiF(OMe)2 → SiF(OMe)⁻ + OCH3 (X = F)", "ωB97M-V": 2.7, "PBE0-D3(BJ)": 2.64, "r²SCAN-D4": 2.72, "B2GP-PLYP-D3(BJ)": 2.92, "CCSD(T)": 2.88}, {"member": "e⁻ + SiCl(OMe)2 → SiCl(OMe)⁻ + OCH3 (X = Cl)", "ωB97M-V": 2.33, "PBE0-D3(BJ)": 2.27, "r²SCAN-D4": 2.34, "B2GP-PLYP-D3(BJ)": 2.52, "CCSD(T)": 2.48}, {"member": "e⁻ + SiBr(OMe)2 → SiBr(OMe)⁻ + OCH3 (X = Br)", "ωB97M-V": 2.19, "PBE0-D3(BJ)": 2.13, "r²SCAN-D4": 2.2, "B2GP-PLYP-D3(BJ)": 2.37, "CCSD(T)": 2.32}, {"member": "e⁻ + SiI(OMe)2 → SiI(OMe)⁻ + OCH3 (X = I)", "ωB97M-V": 2.02, "PBE0-D3(BJ)": 1.96, "r²SCAN-D4": 2.02, "B2GP-PLYP-D3(BJ)": 2.2, "CCSD(T)": 2.14}, {"member": "e⁻ + Si(NH2)(OMe)2 → Si(NH2)(OMe)⁻ + OCH3 (X = NH2, amido)", "ωB97M-V": 3.19, "PBE0-D3(BJ)": 3.13, "r²SCAN-D4": 3.18, "B2GP-PLYP-D3(BJ)": 3.38, "CCSD(T)": 3.33}, {"member": "e⁻ + Si(OMe)2(OEt) → Si(OMe)(OEt)⁻ + OCH3 (X = OEt, ethoxo)", "ωB97M-V": 2.92, "PBE0-D3(BJ)": 2.85, "r²SCAN-D4": 2.91, "B2GP-PLYP-D3(BJ)": 3.13, "CCSD(T)": 3.07}, {"member": "e⁻ + Si(OMe)2(OiPr) → Si(OMe)(OiPr)⁻ + OCH3 (X = OiPr, isopropoxo)", "ωB97M-V": 2.92, "PBE0-D3(BJ)": 2.86, "r²SCAN-D4": 2.91, "B2GP-PLYP-D3(BJ)": 3.13, "CCSD(T)": 3.06}], "agreement": {"margin": 0.05, "all methods": {"on_each_member's_sign": {"agree": 12, "disagree": 0}, "on_each_pair's_order": {"agree": 60, "disagree": 0, "too_close_to_tell": 6}}, "PBE0-D3(BJ) against ωB97M-V": {"on_each_member's_sign": {"agree": 12, "disagree": 0}, "on_each_pair's_order": {"agree": 60, "disagree": 0, "too_close_to_tell": 6}, "mean_difference": -0.0708, "mean_absolute_difference_as_percent_of_the_mean_size": 2.6, "mean_absolute_difference_in_changes_between_members_as_percent_of_their_mean_size": 3.5}, "r²SCAN-D4 against ωB97M-V": {"on_each_member's_sign": {"agree": 12, "disagree": 0}, "on_each_pair's_order": {"agree": 60, "disagree": 0, "too_close_to_tell": 6}, "mean_difference": -0.0275, "mean_absolute_difference_as_percent_of_the_mean_size": 1.2, "mean_absolute_difference_in_changes_between_members_as_percent_of_their_mean_size": 10.1}, "B2GP-PLYP-D3(BJ) against ωB97M-V": {"on_each_member's_sign": {"agree": 12, "disagree": 0}, "on_each_pair's_order": {"agree": 60, "disagree": 0, "too_close_to_tell": 6}, "mean_difference": 0.193, "mean_absolute_difference_as_percent_of_the_mean_size": 7.0, "mean_absolute_difference_in_changes_between_members_as_percent_of_their_mean_size": 4.5}, "CCSD(T) against ωB97M-V": {"on_each_member's_sign": {"agree": 11, "disagree": 0}, "on_each_pair's_order": {"agree": 49, "disagree": 0, "too_close_to_tell": 6}, "mean_difference": 0.128, "mean_absolute_difference_as_percent_of_the_mean_size": 4.6, "mean_absolute_difference_in_changes_between_members_as_percent_of_their_mean_size": 6.9}}}]}